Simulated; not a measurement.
{"formula": "Hf5Ti5Sn6", "space_group": "Amm2", "property": "relaxed structure and formation energy", "method": {"name": "r²SCAN", "program": "dft", "known_error": "On alloys and other crystals with few anions or none in our tests, it missed measured formation enthalpies by 0.05 eV per atom and volumes by 1.5% on average. Its competing phases and elements may have used any of our builds. Put on one zero, their energies agreed within 0.13 meV per atom in nine of ten, but about one magnetic run in fifty ended in another state."}, "notes": ["A learned potential took the relaxation's first steps, and DFT finished it. No distortion of lower symmetry was looked for, except any that an order of spins or orbitals brings, so the crystal may be unstable against one.", "The values with spin–orbit coupling rest on a further run, with no atom moved. All the others leave it out.", "The hull is built from a list of measured and predicted phases of these elements, in the same method. Most of those were relaxed by a learned potential and then loosely by DFT, which in a few left the potential's cell as it was.", "In our tests the cohesive energies of 22 transition metals missed by 0.4 eV per atom on average, and a compound carries its elements' errors in proportion.", "The states at the Fermi level are averaged over about 0.1 eV.", "A label such as Hf1 counts that element's sites, in the structure's order.", "The formation energy is relative to hcp Hf, ω-Ti (lower in r²SCAN than its usual form) and grey Sn.", "Our list of phases has no other structure of this formula, so none was compared.", "r²SCAN puts grey tin, the reference for Sn, about 0.1 eV per atom too far below white tin, the metal (against the real difference in Mehl et al., arXiv:2010.07168). So a metal's formation energy can be about 0.1 eV too high for each Sn atom, as our fit to measured intermetallics also finds, with a wide scatter. That changes its energy above the hull only where elemental Sn is a competing phase."], "values": {"formation_energy_eV_per_atom": -0.466, "energy_above_hull_meV_per_atom": 0, "cohesive_energy_eV_per_atom": 5.14, "band_gap_eV": 0.0, "states_at_fermi_level_per_eV_per_atom": 0.58, "unenhanced_sommerfeld_coefficient_mJ_per_K2_per_mol_of_atoms": 1.38, "density_g_per_cm3": 9.49, "volume_Å3_per_atom": 20.16, "magnetic_order": "none", "formation_energy_with_spin_orbit_eV_per_atom": -0.467, "band_gap_with_spin_orbit_eV": 0.0, "states_at_fermi_level_with_spin_orbit_per_eV_per_atom": 0.6, "dimensions_of_bonding": 3, "is_polar": true, "nearest_neighbours_Å": {"Ti–Ti": 2.75, "Ti–Sn": 2.79, "Hf–Sn": 2.86}, "neighbours": {"Hf1": "5 Sn (2 at 2.86, 1 at 2.97 and 2 at 3.05 Å), 6 Hf (4 at 3.39 and 2 at 3.41 Å) and 4 Ti at 3.45 Å", "Hf2": "5 Sn at 2.87 to 3.06 Å, 4 Hf (1 at 3.30, 2 at 3.37 and 1 at 3.41 Å) and 6 Ti (2 at 3.42, 2 at 3.45 and 2 at 3.57 Å)", "Hf3": "5 Sn (2 at 2.88, 1 at 3.00 and 2 at 3.07 Å), 5 Hf (1 at 3.35, 2 at 3.37 and 2 at 3.39 Å) and 5 Ti (2 at 3.45, 2 at 3.51 and 1 at 3.52 Å)", "Ti1": "5 Sn (2 at 2.79, 1 at 2.86 and 2 at 3.00 Å), 6 Hf (4 at 3.42 and 2 at 3.52 Å) and 4 Ti at 3.43 Å", "Ti2": "3 Ti (1 at 2.75, 1 at 2.76 and 1 at 3.43 Å), 6 Sn (2 at 2.85, 3 at 2.87 and 1 at 2.89 Å) and 5 Hf (3 at 3.45, 1 at 3.51 and 1 at 3.57 Å)", "Sn1": "3 Hf (2 at 2.87 and 1 at 2.97 Å), 6 Ti (4 at 2.87 and 2 at 3.00 Å) and 2 Sn at 3.22 Å", "Sn2 and Sn4": "5 Ti at 2.79 to 2.89 Å, 4 Hf at 2.88 to 3.06 Å and 2 Sn at 3.22 Å", "Sn3": "4 Ti (2 at 2.85 and 2 at 2.87 Å), 5 Hf at 2.86 to 3.07 Å and 2 Sn at 3.22 Å"}, "lowest_mixture_of_other_formulas": [{"formula": "Hf3Ti2Sn3", "space_group": "P6_3/mcm", "share_of_atoms": 0.833, "formation_energy_eV_per_atom": -0.482, "structure_is_by_analogy": true}, {"formula": "Ti5Sn3", "space_group": "P6_3/mcm", "share_of_atoms": 0.167, "formation_energy_eV_per_atom": -0.388, "structure_is_from": "the Materials Project"}], "energy_above_that_mixture_meV_per_atom": 0}, "structure": {"cell": {"a": 5.516, "b": 14.084, "c": 8.305}, "sites": [["Hf", "2a", 0, 0, 0], ["Hf", "4d", 0, 0.1172, 0.3598], ["Hf", "4e", 0.5, 0.1189, 0.1264], ["Ti", "2b", 0.5, 0, 0.4992], ["Ti", "8f", 0.2503, 0.1681, 0.747], ["Sn", "2a", 0, 0, 0.6426], ["Sn", "2b", 0.5, 0, 0.8438], ["Sn", "4d", 0, 0.2015, 0.044], ["Sn", "4e", 0.5, 0.1959, 0.4472]], "relaxed_in": "r²SCAN", "before_relaxation": {"source": "a calculated one from the Alexandria database", "space_group": "Amm2", "cell": {"a": 5.529, "b": 14.124, "c": 8.339}, "sites": [["Hf", "2a", 0, 0, 0], ["Hf", "4d", 0, 0.1163, 0.3576], ["Hf", "4e", 0.5, 0.1184, 0.1258], ["Ti", "2b", 0.5, 0, 0.4983], ["Ti", "8f", 0.2504, 0.1682, 0.7462], ["Sn", "2a", 0, 0, 0.6419], ["Sn", "2b", 0.5, 0, 0.8423], ["Sn", "4d", 0, 0.2019, 0.0426], ["Sn", "4e", 0.5, 0.1958, 0.4465]]}}, "notes_on_the_results": {"notes": ["The relaxed crystal is itself among the listed phases, one from Alexandria.", "No lower state came from starting with parallel or opposed spins."]}, "run_times": {"relaxation_and_ground_state": ["The learned potential PET-MAD, first guess at the structure, which DFT may not use (16 atoms): 7 s on 4 vCPUs (AMD EPYC).", "r²SCAN single point, 5 runs (16 atoms): from 43 s (120 k-points, light settings) to 81 s (36 k-points, spin-polarised) on 4 vCPUs (Intel Xeon), summing to 4.6 min.", "r²SCAN single point, 8 runs: from 16 s (16 atoms, 120 k-points, spin-polarised, light settings) to 2.5 min (32 atoms, 96 k-points, spin-polarised, light settings) on 16 vCPUs, summing to 7.8 min.", "r²SCAN relaxation (16 atoms, 120 k-points, 5 steps): 30 s on 16 vCPUs (Intel Xeon).", "r²SCAN single point with band energies (16 atoms, 175 k-points, bands at 137 k-points): 65 s on 16 vCPUs (Intel Xeon).", "r²SCAN single point with density of states (16 atoms, 60 k-points, 480-point k-mesh for the density of states): 40 s on 16 vCPUs (Intel Xeon).", "r²SCAN+SOC single point with density of states (16 atoms, 60 k-points, 480-point k-mesh for the density of states): 75 s on 16 vCPUs (AMD EPYC).", "Together these used 3.3 vCPU-hours."]}}